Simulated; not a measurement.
{"formula": "Hf3Fe2Co7", "space_group": "R-3m", "property": "magnetic ground state among collinear orders", "method": {"name": "r²SCAN", "program": "dft", "known_error": "On metals of V to Ni other than oxides and halides in our tests, it told rightly whether a magnet has a net moment or is an antiferromagnet in 82 of 96, made strong magnets' net moments 14% too large on average, and gave moments to 13 of 22 that have no magnetic order. Its competing phases and elements may have used any of our builds. Put on one zero, their energies agreed within 0.13 meV per atom in nine of ten, but about one magnetic run in fifty ended in another state."}, "notes": ["The moments are spins alone, and a site's is that within a sphere whose radius is about 0.4 of its atom's shortest bond.", "A label such as Hf1 counts that element's sites, in the structure's order.", "The values with spin–orbit coupling rest on a further run, with no atom moved and the spins started along c. All the others leave it out.", "Moments that are too large can reverse the polarisation's sign, as they do in iron.", "r²SCAN puts the magnetic metals Cr, Fe and Co too low in energy beside many of their compounds, so one that has been made can seem unstable, most of all where that element is among its competing phases.", "In our tests r²SCAN made most magnetic metals' net moments too large, a few by over half. A weak moment can be several times too large, and even a large one may not be real."], "caution": "Some of these results are doubtful; see the notes after them.", "values": {"magnetic_order": "ferromagnetic", "kind_of_order_is_decided_in_this_method": true, "net_moment_μB_per_formula_unit": 13.13, "magnetisation_T": 0.96, "site_moments_μB": {"Hf1": -0.38, "Hf2": -0.34, "Fe": 2.72, "Co1": 1.68, "Co2": 1.5}, "spin_polarisation_at_fermi_level_percent": -54, "with_spin_orbit": {"sizes_of_spin_moments_μB": {"Hf": 0.36, "Fe": 2.71, "Co": {"from": 1.49, "to": 1.67}}, "net_spin_moment_μB_per_formula_unit": 12.98}, "without_it_on_the_same_k_points": {"sizes_of_spin_moments_μB": {"Hf": 0.37, "Fe": 2.71, "Co": {"from": 1.49, "to": 1.67}}, "net_spin_moment_μB_per_formula_unit": 12.92}, "list_of_orders": [{"order": "parallel spins", "energy_meV_per_magnetic_atom": 0}, {"order": "spins opposed in none of the Co1–Co2 pairs at 2.38 Å, none of the Co2–Fe pairs at 2.40 Å, 2/3 of the Co2–Co2 pairs at 2.41 Å and 2/3 of the Co2–Fe pairs at 2.42 Å", "energy_meV_per_magnetic_atom": 119}, {"order": "spins opposed in none of the Co1–Co2 pairs at 2.38 Å, all of the Co2–Fe pairs at 2.40 Å, none of the Co2–Co2 pairs at 2.41 Å and none of the Co2–Fe pairs at 2.42 Å", "energy_meV_per_magnetic_atom": 122}]}, "structure": {"cell": {"a": 4.876, "c": 23.219}, "sites": [["Hf", "3a", 0, 0, 0], ["Hf", "6c", 0, 0, 0.1408], ["Fe", "6c", 0, 0, 0.3343], ["Co", "3b", 0, 0, 0.5], ["Co", "18h", 0.1646, 0.8354, 0.249]], "relaxed_in": "r²SCAN", "starting_structure": "a calculated one from the Alexandria database"}, "ground_state": {"method": "r²SCAN", "program": "dft", "energy_above_hull_meV_per_atom": 89}, "notes_on_the_results": {"notes": ["By their coarse meshes of k-points, the list's energies can be several meV off.", "The polarisation is averaged over about 0.1 eV, and is negative since it favours the minority spin.", "The opposed moments on Hf are too small to count in the order's name, and over 0.5 μB they would make it ferrimagnetic.", "This is the lowest state found from 13 collinear starts. The list's distances and energies, per Fe or Co atom, are from rougher runs with fewer k-points, on the structure relaxed from parallel spins. With the two compared states relaxed and with the full k-points, the best other state (spins opposed in none of the Co1–Co2 pairs at 2.38 Å, all of Co2–Fe at 2.40 Å, none of Co2–Co2 at 2.41 Å and none of Co2–Fe at 2.42 Å) lies 103 meV per Fe or Co atom higher. The list leaves out further states, from +138 up."]}}